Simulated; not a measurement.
{"formula": "Ba2LaCu3O7", "space_group": "Pmmm", "property": "electron–phonon coupling and superconductivity", "method": {"name": "An attempt at harmonic phonons and their coupling to the electrons by linear response in r²SCAN, without spin–orbit coupling, and then at the isotropic Eliashberg equations, with an assumed μ* of 0.13, the conventional value (arXiv:cond-mat/9604124), which we take at the phonons' root mean square energy", "program": "dft", "known_error": "In our tests on 39 superconductors it gave 0.3 to 5.5 times the measured transition temperature, and typically 1.3 times, on 20 its λ was typically 1.5 times the value inferred from experiment, and a few metals that hardly superconduct, or don't, got transitions of up to 12 K."}, "notes": ["The remaining notes are on the crystal's structure and ground state.", "Without a U, r²SCAN can turn an insulating oxide or halide with moments into a metal.", "r²SCAN can give a metal moments that are too large, or that the real one lacks, and can choose the wrong order."], "caution": "Some of these results are doubtful; see the notes after them.", "values": {"electron_phonon_coupling_lambda": null, "superconducting_temperature_K": null}, "structure": {"cell": {"a": 3.888, "b": 3.912, "c": 11.781}, "sites": [["Ba", "2q", 0, 0, 0.3214], ["La", "1a", 0, 0, 0], ["Cu", "1h", 0.5, 0.5, 0.5], ["Cu", "2t", 0.5, 0.5, 0.1566], ["O", "1d", 0.5, 0, 0.5], ["O", "2r", 0, 0.5, 0.1347], ["O", "2s", 0.5, 0, 0.1337], ["O", "2t", 0.5, 0.5, 0.3436]], "relaxed_in": "r²SCAN", "starting_structure": "a calculated one from the Materials Project"}, "ground_state": {"method": "r²SCAN", "program": "dft", "energy_above_hull_meV_per_atom": 5, "magnetic_order": "antiferromagnetic"}, "notes_on_the_results": {"notes": ["No value is given. The ground state has moments, which a run in PBEsol didn't keep, and this calculation is of the crystal without them.", "The run's numbers follow all the same. They may be far off.", "The DFT code relaxed the crystal again in r²SCAN, where its volume is 0.2% smaller. Linear response gave its harmonic phonons and their coupling to the electrons, on a mesh that stands for a supercell 12 Å wide. The electrons' smearing of 0.4 eV, with which the phonons were calculated, can hide a weak charge-density wave. For the sums over the Fermi surface, the phonons and their coupling were interpolated onto a much denser mesh.", "Coupling: λ = 0.25, with 0.24 states per eV per atom at r²SCAN's Fermi level. The phonons that couple have a logarithmic mean of 29.7 meV and a root mean square of 37.5 meV, so λ⟨ω²⟩ = 347 meV². That product goes inversely as the mass of the atoms that move, so it weighs light atoms most, and compares the strength of scattering only between crystals of like masses. The highest phonon is 70.4 meV.", "Phonons under 34.8 meV give half of λ. By wavevector, the 38% of the zone that couples most strongly gives half. The three lowest of the 39 branches give 6%. By the atoms that move, Ba gives 0.03, La gives 0.01, Cu gives 0.05 and O gives 0.16.", "Transition: the isotropic Eliashberg equations give none down to 0.1 K with an assumed repulsion of μ* = 0.13, or even 0.10.", "The coupling makes the electrons 1 + λ = 1.25 times as heavy, and with that their heat capacity over the temperature is γ = 9.01 mJ/(mol K²) per formula unit. The bands alone give a plasma energy of E = 3.2 eV and a Fermi speed of v = 0.48 × 10⁶ m/s, in the mean over directions. With no isotropic transition, no gap, penetration depth or coherence length is given.", "With an eighth of the points on the mesh for the Fermi surface, λ comes out 2% higher. The full mesh's density of states is within 3% of the converged one. The phonons' own mesh wasn't refined. The phonons were calculated directly at none of the wavevectors that would double the primitive cell, so an instability there could be missed.", "The remaining notes are on the crystal's structure and ground state.", "Learned potentials relaxed some other structures of this formula and put them higher, and DFT didn't calculate them, so one may still be lower."]}, "run_times": {"this_property": ["r²SCAN single point (13 atoms, 50 k-points): 13 s on 4 vCPUs (Intel Xeon).", "r²SCAN single point (13 atoms, 486 k-points): 29 s on 16 vCPUs (Intel Xeon).", "r²SCAN relaxation (13 atoms, 200 k-points, 5 steps): 18 s on 16 vCPUs (Intel Xeon).", "r²SCAN DFPT electron–phonon coupling with its ground state, Boltzmann resistivity and Eliashberg equations (13 atoms, 243 k-points, 9-point q-mesh, 4,608-point fine k- and q-mesh): 18 min on 60 vCPUs (Intel Xeon).", "Together these used 18 vCPU-hours."]}}